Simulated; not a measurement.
{"formula": "Au5Zn2Al3", "space_group": "P-1", "property": "Bader charges", "method": {"name": "r²SCAN, with Bader's analysis of the density", "program": "our DFT code", "known_error": "In our tests on over 100 crystals, our DFT code's and VASP's mean charges of an element differed by 0.01 e in the median, and by about 0.3 e at most, in perchlorates, where our DFT code's match a calculation with all the electrons."}, "notes": ["Sites are numbered by element in the order of the structure's list, and are given only where an element's atoms differ by 0.05 e or more.", "A Bader charge is not an oxidation state: in a salt it's usually smaller, and in an alloy it also counts how the atoms share the space.", "Our own script averages the atoms' charges, and gives any maximum of the density on a bond between two like atoms of a non-metal or metalloid to those atoms.", "Electrons between the atoms, as in an electride, count as an atom's unless the density has a maximum there.", "The values leave out spin–orbit coupling."], "structure": {"cell": {"a": 6.491, "b": 7.247, "c": 7.501, "alpha": 76.09, "beta": 87.55, "gamma": 81.53}, "sites": [["Au", "2i", -0.009, 0.2888, 0.0168], ["Au", "2i", 0.0619, 0.2242, 0.6493], ["Au", "2i", 0.2877, 0.5526, 0.5583], ["Au", "2i", 0.3347, 0.1006, 0.2475], ["Au", "2i", 0.3966, 0.7257, 0.167], ["Zn", "2i", 0.105, 0.8727, 0.6359], ["Zn", "2i", 0.4115, 0.6222, 0.8561], ["Al", "2i", 0.1159, 0.4383, 0.2791], ["Al", "2i", 0.2934, 0.035, 0.913], ["Al", "2i", 0.4486, 0.1941, 0.5341]], "relaxed_in": "r²SCAN", "starting_structure": "a calculated one from the Alexandria database"}, "values": {"mean_charges_e": {"Au": -1.28, "Zn": 0.43, "Al": 1.84}, "charges_of_unlike_sites_e": {"Au1": -1.03, "Au2": -1.32, "Au3": -1.19, "Au4": -1.72, "Au5": -1.12, "Zn1": 0.39, "Zn2": 0.46, "Al1": 1.79, "Al2": 1.83, "Al3": 1.92}, "mean_basin_volumes_Å3": {"Au": 24.2, "Zn": 13.2, "Al": 7.3}}, "ground_state": {"method": "r²SCAN", "program": "our DFT code", "energy_above_hull_meV_per_atom": 65, "magnetic_order": "none"}, "run_times": {"this_property": ["Our DFT code, r²SCAN single point with Bader charges (20 atoms, 280 k-points): 1.8 min on 16 vCPUs (Intel Xeon)."]}}